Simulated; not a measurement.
{"formula": "Rb4PoS", "space_group": "R-3m", "property": "orbital make-up of the electronic states", "method": {"name": "r²SCAN+rVV10, with Löwdin's projections of the states", "program": "our DFT code", "known_error": "In our tests on 61 crystals, our DFT code and VASP agreed within 0.05 eV on a centre and 1 point on a share nine times in ten, but another choice of orbitals often changes a share by 10 to 60% of itself, and typically moves a centre by 0.1 eV, or by 0.3 for an early metal's d and 0.7 for a metal's p."}, "notes": ["Our DFT code projects the states on free atoms' orbitals, made orthogonal by Löwdin's method, and our own script averages over energy, so counts and shares are approximate.", "A shell's centre is the mean energy of the middle 80% of its filled states, over all its element's atoms, and its marks are the means around their 10% and 90% points. Its count includes its share of the bonds, so a formally empty shell has one too.", "Energies are from the valence-band top, and states are counted down to −17 eV. A shell may have gaps between its marks, so its centre is a mean and needn't be a level. Weight in a distant band can pull a mark far out, and the centre too.", "The shares of the highest filled and the lowest empty state are means over any states that are degenerate with them. Those within 0.3 eV can differ, since a flatter band nearby can outweigh that state.", "These states are calculated without spin–orbit coupling, which would split Po 6p and Rb 4p.", "The remaining notes are on the crystal's structure and ground state.", "Nearly all the compounds of Po from which the hull is built are copies of like elements' compounds, so a missing competing phase is likelier than usual.", "Without spin–orbit coupling, the gap in r²SCAN+rVV10 of a compound of Pb, Bi or Po can be far wider than the real one, as it is in PbTe and Bi₂Te₃.", "With spin–orbit coupling a gap in r²SCAN+rVV10 is usually too narrow, so it needn't be nearer the real one than the gap without."], "caution": "Some of these results are doubtful; see the notes after them.", "values": {"filled_shells": {"Rb 4p": {"electrons_per_atom": 6.0, "centre_eV": -11.11, "lower_mark_eV": -11.6, "upper_mark_eV": -10.6}, "Po 6p": {"electrons_per_atom": 5.3, "centre_eV": -0.28, "lower_mark_eV": -0.7, "upper_mark_eV": 0.0}, "S 3p": {"electrons_per_atom": 5.4, "centre_eV": -0.67, "lower_mark_eV": -0.9, "upper_mark_eV": -0.4}}, "shares_within_0.3_eV_of_the_valence_band_top_percent": {"Po 6p": 84, "S 3p": 10, "the rest": 6}, "shares_within_0.3_eV_of_the_conduction_band_bottom_percent": {"Po 6p": 3, "S 3p": 2, "the rest": 96}, "shares_of_the_highest_filled_state_percent": {"Po 6p": 95, "S 3p": 1, "the rest": 4}, "shares_of_the_lowest_empty_state_percent": {"the rest": 100}}, "structure": {"cell": {"a": 5.781, "c": 28.379}, "sites": [["Rb", "6c", 0, 0, 0.1329], ["Rb", "6c", 0, 0, 0.3836], ["Po", "3a", 0, 0, 0], ["S", "3b", 0, 0, 0.5]], "relaxed_in": "r²SCAN+rVV10", "starting_structure": "a guess, made by putting other elements into another crystal's structure, with its cell estimated from like compounds, by learned potentials and a fit to DFT's volumes"}, "ground_state": {"method": "r²SCAN+rVV10", "program": "our DFT code", "energy_above_hull_meV_per_atom": 30, "magnetic_order": "none"}, "notes_on_the_results": {"notes": ["The highest energy at which Rb 4p holds most of the states is −10.70 eV, and the next band begins 0.05 eV above that.", "The rest of the states lies in shells that aren't named, such as most elements' outer s, or in no orbital, as between the atoms. At the conduction-band bottom it is so large that the named shells are a poor description. Most metals' empty p shells aren't projected on, so their neighbours' counts and shares take in part of that weight."]}, "run_times": {"this_property": ["Our DFT code, r²SCAN+rVV10 single point with density of states (6 atoms, 5×5×5 k-mesh, 11×11×11 k-mesh for the density of states): 19 s on 16 vCPUs (Intel Xeon)."]}}